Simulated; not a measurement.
{"formula": "WRe3Be8", "space_group": "P3m1", "property": "optical response and colour of a metal", "method": {"name": "r²SCAN", "program": "dft", "known_error": "In our tests on 21 metals, its reflectance near 633 nm missed the measured one by 4 percentage points in the median, but by 19 to 28 in copper, TiN and AuAl₂, and in an earlier test by 38 in VN."}, "notes": ["The spectrum is that of independent particles, without local fields or spin–orbit coupling. The free electrons' damping isn't calculated, but taken as 0.1 eV. The transitions between bands are smeared by 0.1 eV, and their lifetimes, which would smooth peaks and dips, are left out.", "A reflectance is a flat surface's at normal incidence, and the colour is that of its mirror reflection in daylight. They and ε are means over polarisations. The film is free-standing and has that mean ε, and the sunlight is AM1.5G. The sphere is far smaller than the wavelength, and a value for a range is a mean over photon energy. The dip is the lowest clear local minimum from 390 to 750 nm, and its place is only rough.", "The lowest plasmon is taken as the first energy at which ε₁ rises through zero with an ε₂ under 2, or under 5 if that zero is sharp. The strongest peak of energy loss can lie far higher. Over 8 eV ε₁ often grazes zero, so the plasmon can be many eV wide, and another zero could have counted. Its energy hasn't been tested against measurement."], "values": {"unscreened_plasma_energy_of_free_electrons_eV": 5.09, "least_unscreened_plasma_energy_over_polarisations_eV": 4.63, "polarisation_of_plasmon_and_onset": "along c", "lowest_plasmon_eV": 8.96, "interband_onset_eV": null, "reflectance_percent": {"450 nm": 51, "550 nm": 58, "633 nm": 55, "650 nm": 55}, "permittivity_at_633_nm": {"ε1": 2.2, "ε2": 24}, "dip_in_reflectance": {"wavelength_nm": 440, "reflectance_percent": 51}, "interband_ε2": {"0.5 eV": 76, "0.75 eV": 43, "1 eV": 34, "1.25 eV": 32, "1.5 eV": 33, "2 eV": 24, "3 eV": 20, "5 eV": 13}, "colour_CIELAB": {"L*": 80, "a*": -2, "b*": 5, "C*": 6}, "sunlight_absorbed_by_an_opaque_piece_percent": 39, "daylight_through_a_10_nm_film_percent": 19, "width_of_hyperbolic_range_eV": 0.0, "absorption_of_a_small_sphere_in_water_um2_per_um3": {"400 to 700 nm": 12, "700 to 1350 nm": 4.7}, "mean_interband_ε2_from_800_to_2500_nm": 40}, "structure": {"cell": {"a": 4.373, "c": 7.156}, "sites": [["W", "1a", 0, 0, 0], ["Re", "1a", 0, 0, 0.3767], ["Re", "1b", "1/3", "2/3", 0.4998], ["Re", "1b", "1/3", "2/3", 0.8769], ["Be", "1c", "2/3", "1/3", 0.4401], ["Be", "1c", "2/3", "1/3", 0.9377], ["Be", "3d", 0.4972, 0.5028, 0.1907], ["Be", "3d", 0.836, 0.164, 0.6864]], "relaxed_in": "r²SCAN", "starting_structure": "a guess, made by putting other elements into another crystal's structure, and relaxing or resizing it with learned potentials"}, "ground_state": {"method": "r²SCAN", "program": "dft", "energy_above_hull_meV_per_atom": 0, "magnetic_order": "none"}, "notes_on_the_results": {"notes": ["The free electrons' plasma energy is 5.09 eV (4.6 across c and 5.9 along c). The plasmon is given for light polarised along c, where the crystal conducts best. That polarisation's ε₁ first rises through zero at 1.11 eV, but with an ε₂ of 28 that is too damped to count as a plasmon. The lowest zero that is sharp, or has little loss, is the plasmon at 8.96 eV.", "For light polarised along c, the ε₂ of the transitions between bands is already over 1 at 0.3 eV, the lowest energy that is looked at, so no onset is given. A clear window, in which it stays under 1 just above the plasmon, is looked for only where the plasmon lies under 5 eV.", "At 633 nm, by axis, ε is 6.6 + 22i across c and −6.8 + 29i along c. Depending on the polarisation, it reflects 51% across c and 64% along c, a contrast of 13 points.", "The absorption of a small sphere of it in water has no strong, clear peak between 0.5 and 5 eV, but rises to 40 μm² per μm³ by 5 eV. The sphere's plasmon needs ε₁ near −3.5 and a small ε₂.", "From 1.73 eV to 2.73 eV, ε₁ is negative for one polarisation and positive for another, and that is the widest of several such stretches. But to count as hyperbolic it has to be larger in size than ε₂ in both, and no such range is 0.05 eV wide. Within that stretch it comes nearest at 2.02 eV, where ε is 6.7 + 24i across c and −7.6 + 27i along c."]}, "run_times": {"this_property": ["r²SCAN single point with independent-particle optics (12 atoms, 600 k-points, 101 bands, k·p interpolation between the k-points): 35 s on 4 vCPUs (AMD EPYC)."]}}